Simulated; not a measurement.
{"formula": "Y3CuSnSe7", "space_group": "P6_3", "property": "band gap under pressure", "method": {"name": "r²SCAN, from cells of slightly less and more volume with the shape and atoms relaxed, at 0 K", "program": "dft", "known_error": "In our tests of r²SCAN on nine mostly stiff crystals without moments, the gap's dE/d ln V was on average 1.0 eV from the measured one and its dE/dP 7 meV per GPa, though a soft crystal's error per GPa can be many times that."}, "notes": ["The slopes leave out spin–orbit coupling, which can change them.", "The remaining notes are on the crystal's structure and ground state.", "r²SCAN puts Cu's and Ag's filled d levels too high, so such a compound's gap is typically 0.6 to 1.1 eV too narrow, and can close."], "values": {"gap_slope_with_pressure_meV_per_GPa": 26.5, "gap_slope_with_log_volume_eV": -1.41, "least_direct_gap_slope_with_log_volume_eV": -1.42, "hydrostatic_bulk_modulus_GPa": 53.2}, "structure": {"cell": {"a": 10.2, "c": 6.519}, "sites": [["Y", "6c", 0.1545, 0.3584, 0], ["Cu", "2a", 0, 0, 0.3942], ["Sn", "2b", "1/3", "2/3", 0.5707], ["Se", "2b", "1/3", "2/3", 0.1831], ["Se", "6c", 0.0802, 0.5585, 0.7513], ["Se", "6c", 0.1183, 0.2631, 0.4216]], "relaxed_in": "r²SCAN", "starting_structure": "a calculated one from the Materials Project"}, "ground_state": {"method": "r²SCAN", "program": "dft", "energy_above_hull_meV_per_atom": 31, "band_gap_eV": 1.37, "band_gap_with_spin_orbit_eV": 1.31, "magnetic_order": "none"}, "notes_on_the_results": {"notes": ["With 2% less and more volume (steps of 0.02 in ln V), and the shape and atoms relaxed, the pressure changes by +1.10 and −1.02 GPa, which is a bulk modulus of 53.2 GPa. Each 1% of volume changes a by 0.24% and c by 0.52%.", "The r²SCAN gap changes by +28 meV when squeezed and by −29 meV when stretched, so dE/d ln V is −1.41 eV and dE/dP is 26.5 meV per GPa.", "The gap stays direct, so the least direct gap has nearly the same slope."]}, "run_times": {"this_property": ["r²SCAN relaxation in a fixed cell, 7 runs (24 atoms, 96 k-points): from 24 s (1 step) to 2.1 min (5 steps) on 16 vCPUs (Intel Xeon), summing to 6.4 min.", "r²SCAN single point with band energies, 3 runs (24 atoms, 36 k-points, bands at 33 k-points): 22 to 38 s each on 16 vCPUs (Intel Xeon), summing to 94 s.", "Together these used 2.1 vCPU-hours."]}}